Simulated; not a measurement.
{"formula": "MgCrF6", "space_group": "R-3", "property": "lattice thermal conductivity", "of": {"temperature_K": 600}, "method": {"name": "the phonons' Boltzmann equation with three-phonon, four-phonon and isotope scattering but none by spins, and wave-like tunnelling between branches, on forces from r²SCAN+U", "program": "The DFT code, phono3py 4.13 and FourPhonon 1.3, with our own scripts for the force constants", "known_error": "In our test of r²SCAN near 300 K on 7 crystals with such strongly damped phonons, it was typically a factor of 1.4 from the measured value, and mostly too low. None of those was a metal or a magnet, or held hydrogen."}, "notes": ["Those differ slightly, which adds to the error of any difference between the runs, and can by itself fail a check.", "The conductivity is a mean over directions, for the perfect lattice as it is at 0 K, whether or not that survives to this temperature.", "The force constants were fitted to the forces in 170 randomly displaced supercells, with Born charges found by perturbation theory with PBEsol+U, on the crystal as relaxed in that, with a U of 2.8 eV on Cr.", "The forces are those of the ferromagnetic state that was calculated, at 0 K. Heat that the spins carry is left out, and so is their scattering of phonons. That scattering would lower the lattice's part, above all where the spins are disordered. In our test at 300 K, MnF₂, MnO and MnTe, and NiO and Fe₂O₃ with a U, came out at 0.7 to 1.4 times their measured conductivities, but Cr₂O₃ at 3.4 times.", "The strongest bonds set the cubic forces' share, which says little of a loosely held atom.", "The carriers' medians are weighted by the heat that each mode carries, and that of the free path needn't be the product of the other two. These medians follow whichever modes still carry the heat, so more scattering can raise them.", "Branches are counted from the lowest at each wavevector.", "The phonons' mesh has 1,089 wavevectors, and a listed mode's share of the heat is that of all its equivalent wavevectors together. The modes nearest Γ also stand for the longer waves that the mesh misses, so their shares, and those of the lowest frequencies, depend on the mesh. The four-phonon rates are sampled at random, so the lifetime and share of a mode that is scattered mostly that way can be far off.", "Tunnelling between branches is in the conductivity, and is left out of the shares of the heat and of the medians.", "The grains' walls are taken to scatter every phonon. The values by axis within one grain have the bulk crystal's tunnelling.", "The heat capacity and the diffusivity too are the vibrations' alone.", "Wavevectors q are in the reciprocal axes of the conventional cell.", "The remaining notes are on the crystal's structure and ground state.", "In our tests on five chlorides and bromides, the gap in r²SCAN with a U was up to 1.5 eV too narrow. We have tested no fluoride, whose gap may be several eV too narrow.", "r²SCAN+U can choose the wrong magnetic order, or give one to a crystal that really has none."], "caution": "Some of these results are doubtful; see the notes after them.", "values": {"conductivity_W_per_m_K": 3.3, "conductivity_by_axis_W_per_m_K": {"a": 3.0, "b": 3.0, "c": 3.9}, "isotopically_pure_conductivity_W_per_m_K": 3.3, "conductivity_in_100_nm_grains_W_per_m_K": 3.0, "conductivity_by_axis_within_one_100_nm_grain_W_per_m_K": {"a": 2.7, "b": 2.7, "c": 3.5}, "frequency_below_which_heat_is_carried_in_100_nm_grains_cm-1": {"50%": 85, "90%": 338}, "percent_of_heat_by_the_lowest_three_branches_in_100_nm_grains": 73, "lattice_thermal_diffusivity_mm2_per_s": 1.0, "isochoric_heat_capacity_MJ_per_m3_K": 3.25, "heat_carriers": {"median_free_path_nm": 7.1, "median_speed_km_per_s": 3.0, "median_lifetime_ps": 2.1, "percent_of_heat_capacity_that_carries_half_the_heat": 2.1}, "frequency_below_which_heat_is_carried_cm-1": {"50%": 80, "90%": 330}, "percent_of_heat_by_frequency_cm-1": {"0 to 50": 24, "50 to 100": 42, "100 to 150": 13, "150 to 200": 3, "200 to 250": 3, "250 to 300": 3, "300 to 350": 5, "350 to 400": 3, "400 to 450": 1, "over 450": 4}, "percent_of_heat_by_branch": {"1": 34, "2": 27, "3": 15, "4": 1, "5": 2, "6": 2, "7 to 24": 19}, "modes_that_carry_the_most_heat": [{"branch": 1, "at": "q = (1/11, 0, 0)", "equivalent_wavevectors": 6, "frequency_cm-1": 23, "speed_km_per_s": 4.0, "lifetime_ps": 15, "percent_of_heat": 3.5}, {"branch": 2, "at": "q = (1/11, 0, 0)", "equivalent_wavevectors": 6, "frequency_cm-1": 25, "speed_km_per_s": 4.2, "lifetime_ps": 10, "percent_of_heat": 2.7}, {"branch": 3, "at": "q = (1/11, 0, 0)", "equivalent_wavevectors": 6, "frequency_cm-1": 35, "speed_km_per_s": 5.7, "lifetime_ps": 5.2, "percent_of_heat": 2.5}, {"branch": 2, "at": "q = (0, 1/11, 1/3)", "equivalent_wavevectors": 6, "frequency_cm-1": 35, "speed_km_per_s": 3.9, "lifetime_ps": 8.7, "percent_of_heat": 2.0}, {"branch": 3, "at": "q = (0, 0, 1/3)", "equivalent_wavevectors": 2, "frequency_cm-1": 46, "speed_km_per_s": 5.4, "lifetime_ps": 9.6, "percent_of_heat": 1.9}, {"branch": 3, "at": "q = (1/11, 0, 1/3)", "equivalent_wavevectors": 6, "frequency_cm-1": 56, "speed_km_per_s": 4.9, "lifetime_ps": 3.6, "percent_of_heat": 1.3}, {"branch": 1, "at": "q = (1/11, 0, 1/3)", "equivalent_wavevectors": 6, "frequency_cm-1": 28, "speed_km_per_s": 2.6, "lifetime_ps": 12, "percent_of_heat": 1.3}, {"branch": 2, "at": "q = (1/11, 1/11, 1/3)", "equivalent_wavevectors": 6, "frequency_cm-1": 46, "speed_km_per_s": 4.3, "lifetime_ps": 5.9, "percent_of_heat": 1.3}], "heat_capacity_weighted_anharmonic_linewidth_percent_of_frequency": 6.1, "cubic_forces_at_classical_thermal_displacements_percent_of_harmonic": 25, "four_phonon_percent_of_heat_carrying_phonons_scattering": 22, "tunnelling_percent_of_conductivity": 21}, "structure": {"cell": {"a": 5.019, "c": 13.201}, "sites": [["Mg", "3a", 0, 0, 0], ["Cr", "3b", 0, 0, 0.5], ["F", "18f", 0.0164, 0.3967, 0.2468]], "relaxed_in": "r²SCAN+U (U = 1 eV on Cr)", "starting_structure": "a measured one from the Crystallography Open Database"}, "ground_state": {"method": "r²SCAN+U", "program": "dft", "energy_above_hull_meV_per_atom": 0, "magnetic_order": "ferromagnetic"}, "notes_on_the_results": {"notes": ["The conductivity would be 25% higher without four-phonon scattering, and unchanged in the relaxation-time approximation.", "Our own correction for the longest sound waves, which phono3py's mesh samples poorly, gives 7% of the conductivity.", "Tunnelling isn't calculated again for the mean values without four-phonon scattering, with one isotope of each element and in grains, but is held at 0.67 W/(m K).", "By the fitted force constants, the lowest optical mode at Γ is 120 cm⁻¹, with 100% of its kinetic energy on F; and the lowest mode of the waves that double the cell, at q = (0, 1/2, 1), is 80 cm⁻¹, with 53% of its kinetic energy on F, 32% on Cr and 15% on Mg.", "At 600 K its phonons are strongly damped. Heat then also shifts their frequencies, which is left out, and can change the value by a third or more.", "A separate calculation of its harmonic spectrum, by frozen waves, found no imaginary mode at its own wavevectors."]}, "run_times": {"this_property": ["Drawing of randomly displaced supercells: 1 s on 4 vCPUs (Intel Xeon).", "r²SCAN+U single point, 172 runs (spin-polarised): from 13 s (24 atoms, 24 k-points) to 2.3 min (40 atoms, 50 k-points) on 16 vCPUs, summing to 1.8 h.", "r²SCAN+U single point, 2 runs (40 atoms, spin-polarised): 4.2 min (12 k-points) and 7.4 min (16 k-points) on 16 vCPUs (AMD EPYC).", "PBEsol+U single point, 6 runs (8 atoms, spin-polarised): from 5 s (98 k-points) to 12 s (432 k-points) on 4 vCPUs (AMD EPYC), summing to 46 s.", "PBEsol+U search for the lowest filling of the orbitals, 2 runs (8 atoms, 3×3×3 k-mesh, spin-polarised, light settings): 2 to 13 s each on 4 vCPUs (AMD EPYC).", "PBEsol+U relaxation (8 atoms, 6×6×6 k-mesh, spin-polarised, 7 steps): 17 s on 4 vCPUs (AMD EPYC).", "PBEsol+U single point with band energies (8 atoms, 432 k-points, bands at 247 k-points, spin-polarised): 8 s on 16 vCPUs (AMD EPYC).", "PBEsol+U single point with band energies (8 atoms, 432 k-points, bands at 28 k-points, spin-polarised): 12 s on 4 vCPUs (AMD EPYC).", "PBEsol+U DFPT permittivity and Born charges with their ground state (8 atoms, 6×6×6 k-mesh, 6×6×6 k-mesh for the field's response in a reduced basis, 10×10×10 k-mesh for the sum of the electric susceptibility, spin-polarised): 1.7 min on 16 vCPUs (AMD EPYC).", "phono3py and FourPhonon, phonon Boltzmann transport with three-phonon scattering and randomly sampled four-phonon processes, after a fit of force constants to given forces (8 atoms, 1,089 three-phonon q-points): 4.2 min on 16 vCPUs (AMD EPYC).", "Together these used 34 vCPU-hours."]}}